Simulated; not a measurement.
{"formula": "NdNi2Bi2", "space_group": "P4/nmm", "property": "optical response and colour of a metal", "method": {"name": "r²SCAN", "program": "our DFT code", "known_error": "In our tests on 21 metals, its reflectance near 633 nm missed the measured one by 4 percentage points in the median, but by 19 to 28 in copper, TiN and AuAl₂, and in an earlier test by 38 in VN."}, "notes": ["The spectrum is that of independent particles, without local fields or spin–orbit coupling. The free electrons' damping isn't calculated, but taken as 0.1 eV. The transitions between bands are smeared by 0.1 eV, and their lifetimes, which would smooth peaks and dips, are left out.", "A reflectance is a flat surface's at normal incidence, and the colour is that of its mirror reflection in daylight. They and ε are means over polarisations. The film is free-standing and has that mean ε, and the sunlight is AM1.5G. The sphere is far smaller than the wavelength, and a value for a range is a mean over photon energy. The dip is the lowest clear local minimum from 390 to 750 nm, and its place is only rough.", "The 4f electrons of Nd are held in the core, so every transition from or to them is missing.", "The lowest plasmon is taken as the first energy at which ε₁ rises through zero with an ε₂ under 2, or under 5 if that zero is sharp. The strongest peak of energy loss can lie far higher. Over 8 eV ε₁ often grazes zero, so the plasmon can be many eV wide, and another zero could have counted. Its energy hasn't been tested against measurement.", "The remaining notes are on the crystal's structure and ground state.", "Nd is calculated as trivalent, with its 4f electrons held in the core, so their moment and levels are left out. Its PAW file is pslibrary's, regenerated with an added f projector that was set by agreement with VASP.", "The ground state's values with spin–orbit coupling are our DFT code's without it, plus the changes that VASP finds in r²SCAN, since our DFT code can't add it with our PAW files that hold 4f electrons in the core."], "structure": {"origin_choice": 2, "cell": {"a": 4.617, "c": 10.128}, "sites": [["Nd", "2c", 0.25, 0.25, 0.2302], ["Ni", "2a", 0.75, 0.25, 0], ["Ni", "2c", 0.25, 0.25, 0.6244], ["Bi", "2b", 0.75, 0.25, 0.5], ["Bi", "2c", 0.25, 0.25, 0.8752]], "relaxed_in": "r²SCAN", "starting_structure": "a calculated one from the Materials Project"}, "values": {"unscreened_plasma_energy_of_free_electrons_eV": 3.75, "least_unscreened_plasma_energy_over_polarisations_eV": 3.15, "polarisation_of_plasmon_and_onset": "across c", "lowest_plasmon_eV": 13.87, "interband_onset_eV": null, "reflectance_percent": {"450 nm": 42, "550 nm": 52, "633 nm": 54, "650 nm": 55}, "permittivity_at_633_nm": {"ε1": -1.2, "ε2": 19}, "dip_in_reflectance": {"wavelength_nm": 420, "reflectance_percent": 41}, "interband_ε2": {"0.5 eV": 78, "0.75 eV": 44, "1 eV": 33, "1.25 eV": 19, "1.5 eV": 19, "2 eV": 18, "3 eV": 13, "5 eV": 12}, "plasmonic_quality_−ε1/ε2_at_633_nm": 0.06, "colour_CIELAB": {"L*": 77, "a*": 0, "b*": 10, "C*": 10}, "sunlight_absorbed_by_an_opaque_piece_percent": 44, "daylight_through_a_10_nm_film_percent": 28, "width_of_hyperbolic_range_eV": 0.0, "absorption_of_a_small_sphere_in_water_um2_per_um3": {"400 to 700 nm": 17, "700 to 1350 nm": 6.4}, "mean_interband_ε2_from_800_to_2500_nm": 35}, "ground_state": {"method": "r²SCAN", "program": "our DFT code", "energy_above_hull_meV_per_atom": 127, "magnetic_order_without_4f_moments": "none"}, "notes_on_the_results": {"notes": ["The free electrons' plasma energy is 3.75 eV (4.0 across c and 3.2 along c). The plasmon is given for light polarised across c, where the crystal conducts best. That polarisation's ε₁ first rises through zero at 2.53 eV, but with an ε₂ of 11 that is too damped to count as a plasmon. The lowest zero that is sharp, or has little loss, is the plasmon at 13.87 eV.", "Up to 8 eV, the mean ε₂ of the transitions between bands has local peaks of 17 at 3.2 eV and 12 at 4.9 eV. For light polarised across c, the ε₂ of the transitions between bands is already over 1 at 0.3 eV, the lowest energy that is looked at, so no onset is given. A clear window, in which it stays under 1 just above the plasmon, is looked for only where the plasmon lies under 5 eV.", "At 633 nm, by axis, ε is −3.6 + 19i across c and 3.6 + 19i along c. Depending on the polarisation, it reflects 57% across c and 50% along c, a contrast of 6 points by the unrounded values.", "The absorption of a small sphere of it in water has no strong, clear peak between 0.5 and 5 eV, but rises to 44 μm² per μm³ by 5 eV. The sphere's plasmon needs ε₁ near −3.5 and a small ε₂.", "From 3.27 eV to 4.37 eV, ε₁ is negative for one polarisation and positive for another, and that is the widest of several such stretches. But to count as hyperbolic it has to be larger in size than ε₂ in both, and no such range is 0.05 eV wide. Within that stretch it comes nearest at 3.91 eV, where ε is −1.9 + 10i across c and 1.7 + 9.4i along c."]}, "run_times": {"this_property": ["Our DFT code, r²SCAN single point with independent-particle optics (10 atoms, 294 k-points, 92 empty bands): 37 min on 4 vCPUs (AMD EPYC)."]}}